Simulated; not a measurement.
{"material": "amorphous Hf₀.₉Ga₀.₁O₁.₄₂N₀.₃₅ on 4H-SiC", "family": "amorphous insulators on GaN and silicon carbide", "design": {"channel": "4H-SiC", "host": "Hf", "guest": "Ga", "share": 0.1, "nitrogen": 0.2}, "what": "one periodic stack of amorphous Hf₀.₉Ga₀.₁O₁.₄₂N₀.₃₅ and 4H-SiC(0001), with two interfaces", "formula": "Ga4Hf35C120H24N16O64Si120", "method": "Quenched from the melt with the learned potential PET-MAD, and partly relaxed in r²SCAN with the channel's inner planes held. The barriers use this stack's line-up, HSE06 edges for the channel, and dielectric-dependent PBE0 edges for the vibrating glass. The channel is two mirrored halves, whose backs are capped with hydrogen and face each other across a gap.", "check_against_measurements": {"summary": "Barriers for holes were compared with 18 photoemission values from three groups, mostly of simple oxides on GaN. A change of insulator within one group's values was 0.63 eV off, against 1.03 eV for predicting no change, but among the metal oxides alone it was hardly better than predicting no change. Barriers for electrons failed the same check (1.6 eV off, no better than no change), and oxynitrides, the interface's own dipole and the other properties are unchecked.", "properties": {"barrier for holes": {"bar": "missed, with an error in a change of 0.63 eV, where 0.5 was allowed and predicting no change gives 1.03", "least_change_taken_as_resolved": "0.65 eV"}}, "failed": {"barrier for electrons": "an error in a change of 1.63 eV, against a bar of 0.50 and 1.60 for predicting no change"}}, "known_limit": "Against 12 measured cases on GaN and SiC, ten of this method's conduction edges were within about 0.8 eV, as often high as low. MgO's was about 3 eV too low, and that of an oxide of Al and Ti 1.5 eV too high. So a change in the barrier for electrons between insulators was no better than predicting none.", "caveats": ["By our own rule, a cell is partly crystallised if its cations' strongest Bragg peak is over half a perfect crystal's. Glassy ones have 0.15 to 0.4 of it, and some lie between.", "The hybrid's gaps of these glasses can miss those of real films by about 2 eV either way. Silica's is 9.9 eV against a measured 8.9 (Afanas'ev and Stesmans, 2000), and MgO's barriers on GaN are 2.3 eV for holes and 0.1 for electrons, against a measured 1.2 and 2.8 (Supardan and colleagues, 2019)."], "against_photoemission": "This very pair wasn't compared. In the check's HfO₂ on 4H-SiC, the insulator's conduction edge over the channel's valence edge is 0.23 eV above one group's measured value, and the barrier for holes is 0.57 eV above one group's measured value. Nitrogen moves the valence edge, and this design may miss by another amount.", "quench_ps": 13.8, "partly_crystallised": false, "strongest_bragg_peak_of_the_cations": 0.263, "barriers_ev": {"electrons": -0.242, "holes": 1.85}, "r2scan_gap_at_one_k_point_ev": 1.977, "largest_force_left_ev_angstrom": 0.063, "structure_from_learned_potential": {"lattice_angstrom": [[9.228, 5.328, 0.0], [-9.228, 5.328, 0.0], [0.0, 0.0, 46.27]], "sites_fractional": [["Si", 0.9991, 0.499, 0.5924], ["Si", 0.1645, 0.8322, 0.5937], ["Si", 0.0011, 0.0028, 0.5914], ["Si", 0.1674, 0.3361, 0.5925], ["Si", 0.3333, 0.6706, 0.5925], ["Si", 0.3314, 0.1698, 0.5929], ["Si", 0.4999, 0.505, 0.593], ["Si", 0.6707, 0.8372, 0.5922], ["Si", 0.4994, 0.0029, 0.5919], ["Si", 0.6664, 0.336, 0.5929], ["Si", 0.8337, 0.6658, 0.5934], ["Si", 0.8344, 0.1693, 0.5918], ["C", 0.166, 0.6676, 0.5785], ["C", 0.3308, 0.0018, 0.5794], ["C", 0.1671, 0.1693, 0.5786], ["C", 0.3345, 0.5033, 0.5789], ["C", 0.5026, 0.8365, 0.5791], ["C", 0.4995, 0.3369, 0.5796], ["C", 0.6673, 0.6682, 0.5792], ["C", 0.8339, 0.0023, 0.5784], ["C", 0.667, 0.1701, 0.5788], ["C", 0.8324, 0.4999, 0.5791], ["C", 0.9993, 0.8335, 0.5791], ["C", 0.0009, 0.3343, 0.5785], ["Si", 0.1664, 0.6669, 0.5381], ["Si", 0.3323, 0.0001, 0.5384], ["Si", 0.1669, 0.167, 0.5379], ["Si", 0.3336, 0.5006, 0.5381], ["Si", 0.5004, 0.8338, 0.5381], ["Si", 0.4999, 0.3341, 0.5383], ["Si", 0.6666, 0.6667, 0.5382], ["Si", 0.8331, 0.0001, 0.5377], ["Si", 0.6668, 0.1676, 0.538], ["Si", 0.8331, 0.5, 0.5382], ["Si", 1.0, 0.833, 0.5383], ["Si", 0.0004, 0.3337, 0.5379], ["C", 0.1667, 0.5, 0.5244], ["C", 0.3333, 0.8333, 0.5244], ["C", 0.1667, 1.0, 0.5244], ["C", 0.3333, 0.3333, 0.5244], ["C", 0.5, 0.6667, 0.5244], ["C", 0.5, 0.1667, 0.5244], ["C", 0.6667, 0.5, 0.5244], ["C", 0.8333, 0.8333, 0.5244], ["C", 0.6667, 1.0, 0.5244], ["C", 0.8333, 0.3333, 0.5244], ["C", 0.0, 0.6667, 0.5244], ["C", 0.0, 0.1667, 0.5244], ["Si", 0.1667, 0.5, 0.4834], ["Si", 0.3333, 0.8333, 0.4834], ["Si", 0.1667, 1.0, 0.4834], ["Si", 0.3333, 0.3333, 0.4834], ["Si", 0.5, 0.6667, 0.4834], ["Si", 0.5, 0.1667, 0.4834], ["Si", 0.6667, 0.5, 0.4834], ["Si", 0.8333, 0.8333, 0.4834], ["Si", 0.6667, 1.0, 0.4834], ["Si", 0.8333, 0.3333, 0.4834], ["Si", 0.0, 0.6667, 0.4834], ["Si", 0.0, 0.1667, 0.4834], ["C", 0.1667, 0.6667, 0.4698], ["C", 0.3333, 0.0, 0.4698], ["C", 0.1667, 0.1667, 0.4698], ["C", 0.3333, 0.5, 0.4698], ["C", 0.5, 0.8333, 0.4698], ["C", 0.5, 0.3333, 0.4698], ["C", 0.6667, 0.6667, 0.4698], ["C", 0.8333, 0.0, 0.4698], ["C", 0.6667, 0.1667, 0.4698], ["C", 0.8333, 0.5, 0.4698], ["C", 0.0, 0.8333, 0.4698], ["C", 0.0, 0.3333, 0.4698], ["Si", 0.1667, 0.6667, 0.429], ["Si", 0.3333, 0.0, 0.429], ["Si", 0.1667, 0.1667, 0.429], ["Si", 0.3333, 0.5, 0.429], ["Si", 0.5, 0.8333, 0.429], ["Si", 0.5, 0.3333, 0.429], ["Si", 0.6667, 0.6667, 0.429], ["Si", 0.8333, 0.0, 0.429], ["Si", 0.6667, 0.1667, 0.429], ["Si", 0.8333, 0.5, 0.429], ["Si", 0.0, 0.8333, 0.429], ["Si", 0.0, 0.3333, 0.429], ["C", 1.0, 0.5, 0.4155], ["C", 0.1667, 0.8333, 0.4155], ["C", 0.0, 0.0, 0.4155], ["C", 0.1667, 0.3333, 0.4155], ["C", 0.3333, 0.6667, 0.4155], ["C", 0.3333, 0.1667, 0.4155], ["C", 0.5, 0.5, 0.4155], ["C", 0.6667, 0.8333, 0.4155], ["C", 0.5, 1.0, 0.4155], ["C", 0.6667, 0.3333, 0.4155], ["C", 0.8333, 0.6667, 0.4155], ["C", 0.8333, 0.1667, 0.4155], ["Si", 1.0, 0.5, 0.3746], ["Si", 0.1667, 0.8333, 0.3746], ["Si", 0.0, 0.0, 0.3746], ["Si", 0.1667, 0.3333, 0.3746], ["Si", 0.3333, 0.6667, 0.3746], ["Si", 0.3333, 0.1667, 0.3746], ["Si", 0.5, 0.5, 0.3746], ["Si", 0.6667, 0.8333, 0.3746], ["Si", 0.5, 1.0, 0.3746], ["Si", 0.6667, 0.3333, 0.3746], ["Si", 0.8333, 0.6667, 0.3746], ["Si", 0.8333, 0.1667, 0.3746], ["C", 0.1667, 0.6667, 0.361], ["C", 0.3333, 0.0, 0.361], ["C", 0.1667, 0.1667, 0.361], ["C", 0.3333, 0.5, 0.361], ["C", 0.5, 0.8333, 0.361], ["C", 0.5, 0.3333, 0.361], ["C", 0.6667, 0.6667, 0.361], ["C", 0.8333, 0.0, 0.361], ["C", 0.6667, 0.1667, 0.361], ["C", 0.8333, 0.5, 0.361], ["C", 0.0, 0.8333, 0.361], ["C", 0.0, 0.3333, 0.361], ["H", 0.1667, 0.6667, 0.3378], ["H", 0.3333, 0.0, 0.3378], ["H", 0.1667, 0.1667, 0.3378], ["H", 0.3333, 0.5, 0.3378], ["H", 0.5, 0.8333, 0.3378], ["H", 0.5, 0.3333, 0.3378], ["H", 0.6667, 0.6667, 0.3378], ["H", 0.8333, 0.0, 0.3378], ["H", 0.6667, 0.1667, 0.3378], ["H", 0.8333, 0.5, 0.3378], ["H", 0.0, 0.8333, 0.3378], ["H", 0.0, 0.3333, 0.3378], ["Si", 0.9988, 0.5071, 0.0003], ["Si", 0.1628, 0.8372, 0.999], ["Si", 0.9949, 0.0012, 0.0003], ["Si", 0.1608, 0.3389, 0.0004], ["Si", 0.3315, 0.6725, 0.9991], ["Si", 0.3292, 0.1704, 0.0012], ["Si", 0.4988, 0.503, 0.9997], ["Si", 0.6614, 0.837, 0.9985], ["Si", 0.4969, 0.0046, 0.9988], ["Si", 0.6685, 0.3398, 0.9995], ["Si", 0.8293, 0.6708, 0.001], ["Si", 0.8303, 0.1745, 0.9989], ["C", 0.1658, 0.6721, 0.0132], ["C", 0.3304, 0.0036, 0.0133], ["C", 0.1619, 0.1705, 0.0132], ["C", 0.3316, 0.5032, 0.0126], ["C", 0.4973, 0.8381, 0.0133], ["C", 0.4986, 0.3368, 0.0133], ["C", 0.6614, 0.6698, 0.0133], ["C", 0.83, 0.0047, 0.0127], ["C", 0.6638, 0.1704, 0.0132], ["C", 0.8323, 0.505, 0.0141], ["C", 0.9975, 0.837, 0.014], ["C", 0.9968, 0.338, 0.0137], ["Si", 0.1668, 0.668, 0.0541], ["Si", 0.3331, 0.0003, 0.0542], ["Si", 0.1655, 0.1671, 0.0544], ["Si", 0.3334, 0.5008, 0.0541], ["Si", 0.4997, 0.8344, 0.054], ["Si", 0.5002, 0.334, 0.0543], ["Si", 0.6653, 0.6672, 0.0542], ["Si", 0.8324, 0.0007, 0.0539], ["Si", 0.6662, 0.167, 0.054], ["Si", 0.8333, 0.5006, 0.0545], ["Si", 0.9998, 0.834, 0.0545], ["Si", 0.9993, 0.3338, 0.0544], ["C", 0.1667, 0.5, 0.0679], ["C", 0.3333, 0.8333, 0.0679], ["C", 0.1667, 1.0, 0.0679], ["C", 0.3333, 0.3333, 0.0679], ["C", 0.5, 0.6667, 0.0679], ["C", 0.5, 0.1667, 0.0679], ["C", 0.6667, 0.5, 0.0679], ["C", 0.8333, 0.8333, 0.0679], ["C", 0.6667, 1.0, 0.0679], ["C", 0.8333, 0.3333, 0.0679], ["C", 0.0, 0.6667, 0.0679], ["C", 0.0, 0.1667, 0.0679], ["Si", 0.1667, 0.5, 0.1088], ["Si", 0.3333, 0.8333, 0.1088], ["Si", 0.1667, 1.0, 0.1088], ["Si", 0.3333, 0.3333, 0.1088], ["Si", 0.5, 0.6667, 0.1088], ["Si", 0.5, 0.1667, 0.1088], ["Si", 0.6667, 0.5, 0.1088], ["Si", 0.8333, 0.8333, 0.1088], ["Si", 0.6667, 1.0, 0.1088], ["Si", 0.8333, 0.3333, 0.1088], ["Si", 0.0, 0.6667, 0.1088], ["Si", 0.0, 0.1667, 0.1088], ["C", 0.1667, 0.6667, 0.1225], ["C", 0.3333, 0.0, 0.1225], ["C", 0.1667, 0.1667, 0.1225], ["C", 0.3333, 0.5, 0.1225], ["C", 0.5, 0.8333, 0.1225], ["C", 0.5, 0.3333, 0.1225], ["C", 0.6667, 0.6667, 0.1225], ["C", 0.8333, 0.0, 0.1225], ["C", 0.6667, 0.1667, 0.1225], ["C", 0.8333, 0.5, 0.1225], ["C", 0.0, 0.8333, 0.1225], ["C", 0.0, 0.3333, 0.1225], ["Si", 0.1667, 0.6667, 0.1633], ["Si", 0.3333, 0.0, 0.1633], ["Si", 0.1667, 0.1667, 0.1633], ["Si", 0.3333, 0.5, 0.1633], ["Si", 0.5, 0.8333, 0.1633], ["Si", 0.5, 0.3333, 0.1633], ["Si", 0.6667, 0.6667, 0.1633], ["Si", 0.8333, 0.0, 0.1633], ["Si", 0.6667, 0.1667, 0.1633], ["Si", 0.8333, 0.5, 0.1633], ["Si", 0.0, 0.8333, 0.1633], ["Si", 0.0, 0.3333, 0.1633], ["C", 1.0, 0.5, 0.1767], ["C", 0.1667, 0.8333, 0.1767], ["C", 0.0, 0.0, 0.1767], ["C", 0.1667, 0.3333, 0.1767], ["C", 0.3333, 0.6667, 0.1767], ["C", 0.3333, 0.1667, 0.1767], ["C", 0.5, 0.5, 0.1767], ["C", 0.6667, 0.8333, 0.1767], ["C", 0.5, 1.0, 0.1767], ["C", 0.6667, 0.3333, 0.1767], ["C", 0.8333, 0.6667, 0.1767], ["C", 0.8333, 0.1667, 0.1767], ["Si", 1.0, 0.5, 0.2177], ["Si", 0.1667, 0.8333, 0.2177], ["Si", 0.0, 0.0, 0.2177], ["Si", 0.1667, 0.3333, 0.2177], ["Si", 0.3333, 0.6667, 0.2177], ["Si", 0.3333, 0.1667, 0.2177], ["Si", 0.5, 0.5, 0.2177], ["Si", 0.6667, 0.8333, 0.2177], ["Si", 0.5, 1.0, 0.2177], ["Si", 0.6667, 0.3333, 0.2177], ["Si", 0.8333, 0.6667, 0.2177], ["Si", 0.8333, 0.1667, 0.2177], ["C", 0.1667, 0.6667, 0.2313], ["C", 0.3333, 0.0, 0.2313], ["C", 0.1667, 0.1667, 0.2313], ["C", 0.3333, 0.5, 0.2313], ["C", 0.5, 0.8333, 0.2313], ["C", 0.5, 0.3333, 0.2313], ["C", 0.6667, 0.6667, 0.2313], ["C", 0.8333, 0.0, 0.2313], ["C", 0.6667, 0.1667, 0.2313], ["C", 0.8333, 0.5, 0.2313], ["C", 0.0, 0.8333, 0.2313], ["C", 0.0, 0.3333, 0.2313], ["H", 0.1667, 0.6667, 0.2544], ["H", 0.3333, 0.0, 0.2544], ["H", 0.1667, 0.1667, 0.2544], ["H", 0.3333, 0.5, 0.2544], ["H", 0.5, 0.8333, 0.2544], ["H", 0.5, 0.3333, 0.2544], ["H", 0.6667, 0.6667, 0.2544], ["H", 0.8333, 0.0, 0.2544], ["H", 0.6667, 0.1667, 0.2544], ["H", 0.8333, 0.5, 0.2544], ["H", 0.0, 0.8333, 0.2544], ["H", 0.0, 0.3333, 0.2544], ["N", 0.6582, 0.9703, 0.7392], ["Hf", 0.3401, 0.1291, 0.7567], ["Hf", 0.8162, 0.6589, 0.8724], ["O", 0.3377, 0.1848, 0.6289], ["O", 0.1325, 0.6377, 0.6844], ["O", 0.8144, 0.4994, 0.6914], ["O", 0.9901, 0.1973, 0.9145], ["O", 0.5054, 0.6707, 0.7358], ["O", 0.0993, 0.3634, 0.861], ["N", 0.6507, 0.1554, 0.6804], ["N", 0.8393, 0.5002, 0.8487], ["Hf", 0.5566, 0.0905, 0.8274], ["O", 0.6802, 0.8339, 0.6285], ["Hf", 0.2375, 0.1103, 0.8194], ["O", 0.1743, 0.1974, 0.6844], ["O", 0.6354, 0.5035, 0.8922], ["O", 0.3474, 0.8781, 0.9094], ["O", 0.5452, 0.8406, 0.6858], ["O", 0.5622, 0.2395, 0.8566], ["Hf", 0.4841, 0.8191, 0.936], ["Hf", 0.0411, 0.0455, 0.7087], ["O", 0.9823, 0.1528, 0.7353], ["N", 0.1571, 0.8489, 0.9622], ["O", 0.9998, 0.4971, 0.6275], ["Ga", 0.7502, 0.3209, 0.8702], ["Hf", 0.9551, 0.4771, 0.7144], ["N", 0.2823, 0.6649, 0.8546], ["Hf", 0.3116, 0.3409, 0.6579], ["O", 0.9568, 0.0663, 0.8539], ["Hf", 0.9907, 0.8057, 0.7612], ["O", 0.8657, 0.8499, 0.7371], ["O", 0.9019, 0.1961, 0.7867], ["O", 0.1608, 0.3458, 0.9639], ["Hf", 0.8766, 0.8414, 0.6525], ["O", 0.3382, 0.6777, 0.964], ["N", 0.6566, 0.8452, 0.9616], ["Hf", 0.9962, 0.3733, 0.935], ["Hf", 0.9867, 0.8244, 0.9395], ["O", 0.4982, 0.5151, 0.6301], ["N", 0.4859, 0.205, 0.915], ["O", 0.3176, 0.1765, 0.9651], ["O", 0.1672, 0.9769, 0.7321], ["O", 0.7011, 0.7658, 0.8569], ["O", 0.4187, 0.494, 0.856], ["Hf", 0.1116, 0.2962, 0.7612], ["O", 0.4114, 0.198, 0.7969], ["O", 0.158, 0.8169, 0.629], ["O", 0.7754, 0.1716, 0.85], ["O", 0.6885, 0.2651, 0.8005], ["Hf", 0.6861, 0.5113, 0.9391], ["N", 0.3386, 0.8014, 0.7301], ["Ga", 0.1561, 0.6514, 0.6435], ["O", 0.5493, 0.914, 0.8504], ["Hf", 0.6487, 0.1822, 0.9357], ["Hf", 0.8335, 0.1656, 0.6684], ["O", 0.0227, 0.8678, 0.684], ["O", 0.3385, 0.9879, 0.8354], ["O", 0.8379, 0.1713, 0.6268], ["Hf", 0.9858, 0.2367, 0.8282], ["O", 0.0045, 0.5053, 0.9652], ["O", 0.8798, 0.9202, 0.9032], ["Hf", 0.823, 0.0127, 0.9398], ["Hf", 0.4498, 0.3099, 0.8833], ["Hf", 0.485, 0.6928, 0.8397], ["O", 0.85, 0.9881, 0.6848], ["O", 0.8783, 0.6534, 0.7897], ["O", 0.1136, 0.5211, 0.9029], ["O", 0.4958, 0.487, 0.9622], ["N", 0.6765, 0.3511, 0.9627], ["N", 0.8255, 0.6596, 0.6304], ["N", 0.4896, 0.0094, 0.9612], ["O", 0.0293, 0.6857, 0.7344], ["O", 0.074, 0.7457, 0.8657], ["N", 0.8334, 0.1895, 0.9613], ["O", 0.3551, 0.5314, 0.6819], ["Hf", 0.092, 0.1204, 0.8911], ["N", 0.3344, 0.678, 0.6296], ["Hf", 0.6937, 0.5022, 0.6602], ["O", 0.5223, 0.1405, 0.7414], ["O", 0.8843, 0.6526, 0.9114], ["Hf", 0.7455, 0.9704, 0.8736], ["Hf", 0.5213, 0.9984, 0.7083], ["O", 0.1492, 0.9916, 0.9119], ["Hf", 0.0601, 0.5406, 0.8594], ["N", 0.2865, 0.3258, 0.9078], ["Ga", 0.3168, 0.6095, 0.7155], ["Hf", 0.4983, 0.6968, 0.6533], ["Hf", 0.8553, 0.4653, 0.8012], ["Hf", 0.1783, 0.8256, 0.7029], ["O", 0.6559, 0.3368, 0.6291], ["O", 0.6848, 0.6865, 0.6786], ["O", 0.16, 0.4755, 0.7382], ["Hf", 0.4789, 0.8117, 0.7633], ["O", 0.1468, 0.9692, 0.7863], ["O", 0.353, 0.9967, 0.6847], ["N", 0.6681, 0.0058, 0.9111], ["O", 0.9963, 0.0014, 0.6266], ["O", 0.5495, 0.9944, 0.7893], ["O", 0.8157, 0.3359, 0.9077], ["Ga", 0.3158, 0.3343, 0.9473], ["Hf", 0.4905, 0.1525, 0.6544], ["O", 0.1515, 0.2376, 0.8055], ["O", 0.4999, 0.0171, 0.6268], ["Hf", 0.721, 0.1625, 0.764], ["O", 0.4934, 0.3368, 0.6734], ["N", 0.8204, 0.6731, 0.9645], ["Hf", 0.2922, 0.504, 0.8882], ["O", 0.2748, 0.2659, 0.7492], ["O", 0.0223, 0.4531, 0.8162], ["O", 0.1797, 0.3367, 0.6275], ["O", 0.8509, 0.3819, 0.7538], ["O", 0.9843, 0.9922, 0.9639], ["Hf", 0.2891, 0.8476, 0.8685], ["O", 0.9674, 0.3343, 0.69], ["Hf", 0.3218, 0.0157, 0.9372], ["O", 0.4563, 0.6755, 0.9051], ["O", 0.2564, 0.167, 0.8611], ["O", 0.4636, 0.6928, 0.7984], ["Hf", 0.6857, 0.8142, 0.7143]]}, "structure_after_r2scan": {"lattice_angstrom": [[9.228, 5.328, 0.0], [-9.228, 5.328, 0.0], [0.0, 0.0, 46.27]], "sites_fractional": [["Si", 0.0002, 0.4957, 0.592], ["Si", 0.1658, 0.8293, 0.5932], ["Si", 0.0018, 0.9998, 0.5914], ["Si", 0.1689, 0.3322, 0.5926], ["Si", 0.3361, 0.6677, 0.5921], ["Si", 0.3334, 0.1654, 0.5928], ["Si", 0.5013, 0.5005, 0.5924], ["Si", 0.6727, 0.834, 0.5919], ["Si", 0.5008, 0.9991, 0.5913], ["Si", 0.6679, 0.3312, 0.5922], ["Si", 0.8344, 0.6616, 0.5924], ["Si", 0.8354, 0.1661, 0.591], ["C", 0.1678, 0.665, 0.5785], ["C", 0.3322, 0.9983, 0.5792], ["C", 0.1685, 0.1659, 0.5788], ["C", 0.3353, 0.4997, 0.5789], ["C", 0.5044, 0.8337, 0.5789], ["C", 0.5008, 0.3331, 0.5795], ["C", 0.668, 0.6651, 0.5789], ["C", 0.8354, 0.9996, 0.5782], ["C", 0.6678, 0.1663, 0.5783], ["C", 0.8337, 0.4961, 0.5786], ["C", 0.0006, 0.8313, 0.579], ["C", 0.0027, 0.3316, 0.5785], ["Si", 0.1668, 0.6664, 0.538], ["Si", 0.3323, 0.9995, 0.5382], ["Si", 0.1671, 0.1664, 0.538], ["Si", 0.3336, 0.4999, 0.5381], ["Si", 0.5009, 0.8333, 0.5379], ["Si", 0.5, 0.3334, 0.5382], ["Si", 0.6666, 0.6662, 0.538], ["Si", 0.8334, 0.9996, 0.5376], ["Si", 0.6669, 0.1669, 0.5377], ["Si", 0.8333, 0.4992, 0.5379], ["Si", 0.0002, 0.8327, 0.5381], ["Si", 0.0009, 0.3332, 0.5379], ["C", 0.1667, 0.5, 0.5244], ["C", 0.3333, 0.8333, 0.5244], ["C", 0.1667, 1.0, 0.5244], ["C", 0.3333, 0.3333, 0.5244], ["C", 0.5, 0.6667, 0.5244], ["C", 0.5, 0.1667, 0.5244], ["C", 0.6667, 0.5, 0.5244], ["C", 0.8333, 0.8333, 0.5244], ["C", 0.6667, 1.0, 0.5244], ["C", 0.8333, 0.3333, 0.5244], ["C", 0.0, 0.6667, 0.5244], ["C", 0.0, 0.1667, 0.5244], ["Si", 0.1667, 0.5, 0.4834], ["Si", 0.3333, 0.8333, 0.4834], ["Si", 0.1667, 1.0, 0.4834], ["Si", 0.3333, 0.3333, 0.4834], ["Si", 0.5, 0.6667, 0.4834], ["Si", 0.5, 0.1667, 0.4834], ["Si", 0.6667, 0.5, 0.4834], ["Si", 0.8333, 0.8333, 0.4834], ["Si", 0.6667, 1.0, 0.4834], ["Si", 0.8333, 0.3333, 0.4834], ["Si", 0.0, 0.6667, 0.4834], ["Si", 0.0, 0.1667, 0.4834], ["C", 0.1667, 0.6667, 0.4698], ["C", 0.3333, 0.0, 0.4698], ["C", 0.1667, 0.1667, 0.4698], ["C", 0.3333, 0.5, 0.4698], ["C", 0.5, 0.8333, 0.4698], ["C", 0.5, 0.3333, 0.4698], ["C", 0.6667, 0.6667, 0.4698], ["C", 0.8333, 0.0, 0.4698], ["C", 0.6667, 0.1667, 0.4698], ["C", 0.8333, 0.5, 0.4698], ["C", 0.0, 0.8333, 0.4698], ["C", 0.0, 0.3333, 0.4698], ["Si", 0.1667, 0.6667, 0.429], ["Si", 0.3333, 0.0, 0.429], ["Si", 0.1667, 0.1667, 0.429], ["Si", 0.3333, 0.5, 0.429], ["Si", 0.5, 0.8333, 0.429], ["Si", 0.5, 0.3333, 0.429], ["Si", 0.6667, 0.6667, 0.429], ["Si", 0.8333, 0.0, 0.429], ["Si", 0.6667, 0.1667, 0.429], ["Si", 0.8333, 0.5, 0.429], ["Si", 0.0, 0.8333, 0.429], ["Si", 0.0, 0.3333, 0.429], ["C", 1.0, 0.5, 0.4155], ["C", 0.1667, 0.8333, 0.4155], ["C", 0.0, 0.0, 0.4155], ["C", 0.1667, 0.3333, 0.4155], ["C", 0.3333, 0.6667, 0.4155], ["C", 0.3333, 0.1667, 0.4155], ["C", 0.5, 0.5, 0.4155], ["C", 0.6667, 0.8333, 0.4155], ["C", 0.5, 1.0, 0.4155], ["C", 0.6667, 0.3333, 0.4155], ["C", 0.8333, 0.6667, 0.4155], ["C", 0.8333, 0.1667, 0.4155], ["Si", 1.0, 0.5, 0.3746], ["Si", 0.1667, 0.8333, 0.3746], ["Si", 0.0, 0.0, 0.3746], ["Si", 0.1667, 0.3333, 0.3746], ["Si", 0.3333, 0.6667, 0.3746], ["Si", 0.3333, 0.1667, 0.3746], ["Si", 0.5, 0.5, 0.3746], ["Si", 0.6667, 0.8333, 0.3746], ["Si", 0.5, 1.0, 0.3746], ["Si", 0.6667, 0.3333, 0.3746], ["Si", 0.8333, 0.6667, 0.3746], ["Si", 0.8333, 0.1667, 0.3746], ["C", 0.1667, 0.6667, 0.361], ["C", 0.3333, 0.0, 0.361], ["C", 0.1667, 0.1667, 0.361], ["C", 0.3333, 0.5, 0.361], ["C", 0.5, 0.8333, 0.361], ["C", 0.5, 0.3333, 0.361], ["C", 0.6667, 0.6667, 0.361], ["C", 0.8333, 0.0, 0.361], ["C", 0.6667, 0.1667, 0.361], ["C", 0.8333, 0.5, 0.361], ["C", 0.0, 0.8333, 0.361], ["C", 0.0, 0.3333, 0.361], ["H", 0.1667, 0.6667, 0.3378], ["H", 0.3333, 0.0, 0.3378], ["H", 0.1667, 0.1667, 0.3378], ["H", 0.3333, 0.5, 0.3378], ["H", 0.5, 0.8333, 0.3378], ["H", 0.5, 0.3333, 0.3378], ["H", 0.6667, 0.6667, 0.3378], ["H", 0.8333, 0.0, 0.3378], ["H", 0.6667, 0.1667, 0.3378], ["H", 0.8333, 0.5, 0.3378], ["H", 0.0, 0.8333, 0.3378], ["H", 0.0, 0.3333, 0.3378], ["Si", 0.9997, 0.5033, 0.0005], ["Si", 0.1637, 0.8333, 0.9993], ["Si", 0.9959, 0.9975, 0.0006], ["Si", 0.1629, 0.3358, 0.001], ["Si", 0.3321, 0.6683, 0.9997], ["Si", 0.3307, 0.1663, 0.0013], ["Si", 0.4992, 0.4993, 0.0003], ["Si", 0.6623, 0.8331, 0.9989], ["Si", 0.4976, 0.0003, 0.9989], ["Si", 0.669, 0.336, 0.9999], ["Si", 0.83, 0.667, 0.0014], ["Si", 0.8318, 0.1705, 0.9993], ["C", 0.1664, 0.6685, 0.0134], ["C", 0.3314, 0.0004, 0.0133], ["C", 0.1634, 0.1674, 0.0132], ["C", 0.3326, 0.5002, 0.013], ["C", 0.4979, 0.8345, 0.0135], ["C", 0.4991, 0.3334, 0.0135], ["C", 0.6623, 0.6665, 0.0136], ["C", 0.8312, 0.0014, 0.0129], ["C", 0.6648, 0.167, 0.0132], ["C", 0.8333, 0.5017, 0.0142], ["C", 0.9983, 0.8339, 0.0142], ["C", 0.9983, 0.335, 0.0138], ["Si", 0.1667, 0.6674, 0.0542], ["Si", 0.3332, 0.9997, 0.0542], ["Si", 0.1656, 0.1665, 0.0545], ["Si", 0.3336, 0.5003, 0.0543], ["Si", 0.4997, 0.8338, 0.0541], ["Si", 0.5002, 0.3333, 0.0545], ["Si", 0.6653, 0.6666, 0.0544], ["Si", 0.8326, 0.0002, 0.0541], ["Si", 0.6662, 0.1664, 0.0541], ["Si", 0.8335, 0.5001, 0.0546], ["Si", 0.9998, 0.8333, 0.0546], ["Si", 0.9994, 0.3333, 0.0545], ["C", 0.1667, 0.5, 0.0679], ["C", 0.3333, 0.8333, 0.0679], ["C", 0.1667, 1.0, 0.0679], ["C", 0.3333, 0.3333, 0.0679], ["C", 0.5, 0.6667, 0.0679], ["C", 0.5, 0.1667, 0.0679], ["C", 0.6667, 0.5, 0.0679], ["C", 0.8333, 0.8333, 0.0679], ["C", 0.6667, 1.0, 0.0679], ["C", 0.8333, 0.3333, 0.0679], ["C", 0.0, 0.6667, 0.0679], ["C", 0.0, 0.1667, 0.0679], ["Si", 0.1667, 0.5, 0.1088], ["Si", 0.3333, 0.8333, 0.1088], ["Si", 0.1667, 1.0, 0.1088], ["Si", 0.3333, 0.3333, 0.1088], ["Si", 0.5, 0.6667, 0.1088], ["Si", 0.5, 0.1667, 0.1088], ["Si", 0.6667, 0.5, 0.1088], ["Si", 0.8333, 0.8333, 0.1088], ["Si", 0.6667, 1.0, 0.1088], ["Si", 0.8333, 0.3333, 0.1088], ["Si", 0.0, 0.6667, 0.1088], ["Si", 0.0, 0.1667, 0.1088], ["C", 0.1667, 0.6667, 0.1225], ["C", 0.3333, 0.0, 0.1225], ["C", 0.1667, 0.1667, 0.1225], ["C", 0.3333, 0.5, 0.1225], ["C", 0.5, 0.8333, 0.1225], ["C", 0.5, 0.3333, 0.1225], ["C", 0.6667, 0.6667, 0.1225], ["C", 0.8333, 0.0, 0.1225], ["C", 0.6667, 0.1667, 0.1225], ["C", 0.8333, 0.5, 0.1225], ["C", 0.0, 0.8333, 0.1225], ["C", 0.0, 0.3333, 0.1225], ["Si", 0.1667, 0.6667, 0.1633], ["Si", 0.3333, 0.0, 0.1633], ["Si", 0.1667, 0.1667, 0.1633], ["Si", 0.3333, 0.5, 0.1633], ["Si", 0.5, 0.8333, 0.1633], ["Si", 0.5, 0.3333, 0.1633], ["Si", 0.6667, 0.6667, 0.1633], ["Si", 0.8333, 0.0, 0.1633], ["Si", 0.6667, 0.1667, 0.1633], ["Si", 0.8333, 0.5, 0.1633], ["Si", 0.0, 0.8333, 0.1633], ["Si", 0.0, 0.3333, 0.1633], ["C", 1.0, 0.5, 0.1767], ["C", 0.1667, 0.8333, 0.1767], ["C", 0.0, 0.0, 0.1767], ["C", 0.1667, 0.3333, 0.1767], ["C", 0.3333, 0.6667, 0.1767], ["C", 0.3333, 0.1667, 0.1767], ["C", 0.5, 0.5, 0.1767], ["C", 0.6667, 0.8333, 0.1767], ["C", 0.5, 1.0, 0.1767], ["C", 0.6667, 0.3333, 0.1767], ["C", 0.8333, 0.6667, 0.1767], ["C", 0.8333, 0.1667, 0.1767], ["Si", 1.0, 0.5, 0.2177], ["Si", 0.1667, 0.8333, 0.2177], ["Si", 0.0, 0.0, 0.2177], ["Si", 0.1667, 0.3333, 0.2177], ["Si", 0.3333, 0.6667, 0.2177], ["Si", 0.3333, 0.1667, 0.2177], ["Si", 0.5, 0.5, 0.2177], ["Si", 0.6667, 0.8333, 0.2177], ["Si", 0.5, 1.0, 0.2177], ["Si", 0.6667, 0.3333, 0.2177], ["Si", 0.8333, 0.6667, 0.2177], ["Si", 0.8333, 0.1667, 0.2177], ["C", 0.1667, 0.6667, 0.2313], ["C", 0.3333, 0.0, 0.2313], ["C", 0.1667, 0.1667, 0.2313], ["C", 0.3333, 0.5, 0.2313], ["C", 0.5, 0.8333, 0.2313], ["C", 0.5, 0.3333, 0.2313], ["C", 0.6667, 0.6667, 0.2313], ["C", 0.8333, 0.0, 0.2313], ["C", 0.6667, 0.1667, 0.2313], ["C", 0.8333, 0.5, 0.2313], ["C", 0.0, 0.8333, 0.2313], ["C", 0.0, 0.3333, 0.2313], ["H", 0.1667, 0.6667, 0.2544], ["H", 0.3333, 0.0, 0.2544], ["H", 0.1667, 0.1667, 0.2544], ["H", 0.3333, 0.5, 0.2544], ["H", 0.5, 0.8333, 0.2544], ["H", 0.5, 0.3333, 0.2544], ["H", 0.6667, 0.6667, 0.2544], ["H", 0.8333, 0.0, 0.2544], ["H", 0.6667, 0.1667, 0.2544], ["H", 0.8333, 0.5, 0.2544], ["H", 0.0, 0.8333, 0.2544], ["H", 0.0, 0.3333, 0.2544], ["N", 0.6718, 0.9535, 0.7388], ["Hf", 0.3502, 0.1048, 0.7575], ["Hf", 0.8028, 0.642, 0.8748], ["O", 0.3424, 0.1763, 0.6289], ["O", 0.1441, 0.625, 0.6826], ["O", 0.8271, 0.4837, 0.6879], ["O", 0.9983, 0.1869, 0.9164], ["O", 0.5217, 0.6536, 0.736], ["O", 0.1113, 0.3415, 0.8628], ["N", 0.6628, 0.1412, 0.6796], ["N", 0.8408, 0.4896, 0.8526], ["Hf", 0.5601, 0.0821, 0.8248], ["O", 0.6832, 0.8276, 0.6283], ["Hf", 0.2444, 0.0857, 0.8197], ["O", 0.1901, 0.1803, 0.6846], ["O", 0.6306, 0.4897, 0.8945], ["O", 0.3493, 0.8633, 0.9104], ["O", 0.5579, 0.8262, 0.6859], ["O", 0.5703, 0.2329, 0.855], ["Hf", 0.4848, 0.8075, 0.937], ["Hf", 0.0549, 0.0266, 0.7081], ["O", 0.0013, 0.1288, 0.7368], ["N", 0.1588, 0.8429, 0.9624], ["O", 0.003, 0.4941, 0.627], ["Ga", 0.751, 0.2993, 0.8715], ["Hf", 0.966, 0.4559, 0.7099], ["N", 0.2922, 0.6387, 0.8549], ["Hf", 0.3174, 0.3289, 0.6573], ["O", 0.9544, 0.0497, 0.8541], ["Hf", 0.0023, 0.7815, 0.7602], ["O", 0.8757, 0.8249, 0.7368], ["O", 0.9228, 0.1928, 0.7868], ["O", 0.1653, 0.3418, 0.9643], ["Hf", 0.8913, 0.8298, 0.6521], ["O", 0.3386, 0.6697, 0.9646], ["N", 0.6589, 0.8388, 0.9621], ["Hf", 0.0041, 0.3644, 0.9366], ["Hf", 0.9883, 0.8172, 0.94], ["O", 0.501, 0.5066, 0.6296], ["N", 0.4912, 0.1853, 0.9135], ["O", 0.3217, 0.169, 0.965], ["O", 0.1784, 0.9564, 0.7323], ["O", 0.7013, 0.7516, 0.857], ["O", 0.4318, 0.4768, 0.8562], ["Hf", 0.1287, 0.279, 0.7615], ["O", 0.4255, 0.1695, 0.7986], ["O", 0.1581, 0.8123, 0.6287], ["O", 0.7783, 0.1578, 0.8497], ["O", 0.705, 0.2571, 0.7987], ["Hf", 0.685, 0.5054, 0.9404], ["N", 0.351, 0.7824, 0.73], ["Ga", 0.1622, 0.6475, 0.6421], ["O", 0.5469, 0.8964, 0.8506], ["Hf", 0.6524, 0.1747, 0.9367], ["Hf", 0.8428, 0.1447, 0.6666], ["O", 0.0364, 0.8504, 0.6835], ["O", 0.3453, 0.9698, 0.8361], ["O", 0.8374, 0.1651, 0.6259], ["Hf", 0.9992, 0.2251, 0.8288], ["O", 0.0051, 0.4986, 0.9654], ["O", 0.8789, 0.9087, 0.9036], ["Hf", 0.8252, 0.0043, 0.9401], ["Hf", 0.4514, 0.2906, 0.8826], ["Hf", 0.4905, 0.6725, 0.8386], ["O", 0.8639, 0.972, 0.685], ["O", 0.8928, 0.6342, 0.79], ["O", 0.1289, 0.5064, 0.9045], ["O", 0.4967, 0.4812, 0.9629], ["N", 0.677, 0.3451, 0.9629], ["N", 0.8273, 0.65, 0.6293], ["N", 0.4917, 0.0018, 0.9613], ["O", 0.0397, 0.6618, 0.7335], ["O", 0.1056, 0.7332, 0.866], ["N", 0.8368, 0.1822, 0.9616], ["O", 0.3668, 0.5203, 0.6817], ["Hf", 0.0937, 0.1119, 0.8909], ["N", 0.3412, 0.6741, 0.6294], ["Hf", 0.6999, 0.4908, 0.6589], ["O", 0.5299, 0.118, 0.7418], ["O", 0.888, 0.6462, 0.9117], ["Hf", 0.7438, 0.9573, 0.8737], ["Hf", 0.5364, 0.986, 0.7077], ["O", 0.1497, 0.9842, 0.9127], ["Hf", 0.0707, 0.5296, 0.8628], ["N", 0.2949, 0.3108, 0.9084], ["Ga", 0.334, 0.5923, 0.7162], ["Hf", 0.5042, 0.6867, 0.6523], ["Hf", 0.8539, 0.456, 0.8091], ["Hf", 0.1912, 0.8069, 0.7027], ["O", 0.6589, 0.3263, 0.6285], ["O", 0.6972, 0.6748, 0.6778], ["O", 0.1769, 0.4542, 0.7377], ["Hf", 0.4937, 0.7969, 0.7627], ["O", 0.158, 0.946, 0.7863], ["O", 0.3659, 0.9807, 0.6849], ["N", 0.6714, 0.9979, 0.9111], ["O", 0.9962, 0.996, 0.6269], ["O", 0.5639, 0.976, 0.7897], ["O", 0.8248, 0.326, 0.9083], ["Ga", 0.3176, 0.3253, 0.9478], ["Hf", 0.4984, 0.1428, 0.6546], ["O", 0.1618, 0.2173, 0.8066], ["O", 0.5003, 0.009, 0.6263], ["Hf", 0.7417, 0.1492, 0.7629], ["O", 0.5017, 0.3271, 0.6729], ["N", 0.8206, 0.6676, 0.9648], ["Hf", 0.3064, 0.4912, 0.8885], ["O", 0.2955, 0.249, 0.7515], ["O", 0.0222, 0.4381, 0.8203], ["O", 0.1837, 0.3297, 0.6278], ["O", 0.8532, 0.3354, 0.7437], ["O", 0.9851, 0.9848, 0.9643], ["Hf", 0.3203, 0.8329, 0.8684], ["O", 0.9857, 0.3142, 0.6863], ["Hf", 0.3228, 0.0044, 0.9368], ["O", 0.4651, 0.6655, 0.9061], ["O", 0.2583, 0.1479, 0.8611], ["O", 0.4755, 0.6726, 0.7976], ["Hf", 0.6984, 0.7962, 0.7138]]}, "definitions": "The barrier for holes is the channel's valence edge less the insulator's, and that for electrons is the insulator's conduction edge less the channel's. By our own rule, the glass's valence edge passes over one filled level for every 20 anions, which in oxides usually puts it 0.2 to 0.7 eV under the highest, and with nitrogen can put it further. Its conduction edge passes over up to as many empty levels that are spread over fewer than ten atoms.", "run_times": ["r²SCAN and HSE06 on the channel's crystal (8 atoms): 8 s on 16 vCPUs (Intel Xeon).", "melt, quench and vibrations of the glass with PET-MAD, 6 runs (108 atoms): 1,229 to 2,431 s each on 4 vCPUs (AMD EPYC, Intel Xeon).", "r²SCAN relaxation of the glass in the DFT code, 6 runs (108 atoms): 190 to 1,023 s each on 16 vCPUs (AMD EPYC, Intel Xeon).", "levels of the glass in the DFT code, once with HSE06 and twice with dielectric-dependent PBE0, 6 runs (108 atoms): 527 to 1,532 s each on 16 vCPUs (AMD EPYC, Intel Xeon).", "melt and quench of the insulator on the channel with PET-MAD, 10 runs (287 atoms): 1,191 to 4,056 s each on 16 vCPUs (AMD EPYC).", "r²SCAN relaxation of the stack in the DFT code, 10 runs (383 atoms): 319 to 854 s each on 16 vCPUs (AMD EPYC, Intel Xeon)."]}